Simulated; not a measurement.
{"formula": "Fe5Ni6Ir", "space_group": "Immm", "property": "plasma frequency and Fermi velocity", "method": {"name": "r²SCAN", "program": "The DFT code and BoltzTraP2 26.3.1", "known_error": "In our tests on 28 metals, its plasma frequencies missed the measured ones by 13% in the median and were mostly too high, most of all in the magnets Fe and FeSn, at 1.7 and 2.6 times the measured."}, "notes": ["BoltzTraP2 interpolated the bands from 4847 irreducible k-points. The sums over the Fermi surface are at 300 K, without spin–orbit coupling. The plasma frequency is Drude's, unscreened. All electrons are taken to have one mean free path λ, which isn't calculated. Correlations that make electrons heavier are left out.", "These are the figures of the magnetic order that is given, and can change much with that order.", "The remaining notes are on the crystal's structure and ground state.", "r²SCAN puts the magnetic metals Cr, Fe and Co too low in energy beside many of their compounds, so one that has been made can seem unstable, most of all where that element is among its competing phases.", "The magnetic orders were compared without spin–orbit coupling, which is strong on Ir, and can change which is lowest.", "r²SCAN can give a metal moments that are too large, or that the real one lacks, and can choose the wrong order."], "values": {"plasma_frequency_eV": 5.09, "rms_fermi_velocity_1e5_m_per_s": 4.31, "resistivity_times_mean_free_path_1e-16_ohm_m2": 10.0, "lowest_plasma_frequency_eV": 4.87, "highest_plasma_frequency_eV": 5.48, "resistivity_times_mean_free_path_along_best_axis_1e-16_ohm_m2": 8.54, "resistivity_times_mean_free_path_along_worst_axis_1e-16_ohm_m2": 11.2, "spin_polarisation_of_current_percent": 49}, "structure": {"cell": {"a": 3.582, "b": 7.19, "c": 10.68}, "sites": [["Fe", "2a", 0, 0, 0], ["Fe", "4i", 0, 0, 0.331], ["Fe", "4j", 0.5, 0, 0.1642], ["Ni", "4h", 0, 0.2539, 0.5], ["Ni", "8l", 0, 0.2474, 0.1673], ["Ir", "2d", 0.5, 0, 0.5]], "relaxed_in": "r²SCAN", "starting_structure": "a calculated one from the Alexandria database"}, "ground_state": {"method": "r²SCAN", "program": "dft", "energy_above_hull_meV_per_atom": 32, "magnetic_order": "ferromagnetic"}, "notes_on_the_results": {"notes": ["The plasma frequency is 5.48 eV along a, 4.91 along c and 4.87 along b, with a root mean square of 5.09.", "The resistivity times λ is 8.54 × 10⁻¹⁶ Ω m² along a, 10.8 along c and 11.2 along b, with a harmonic mean of 10.0.", "The mean plasma frequency is 4.39 eV for the majority spin and 2.58 eV for the minority spin, which add in squares. In these sums the two spins have 0.17 and 0.45 states per eV and atom, with root-mean-square velocities of 7.13 and 2.56 × 10⁵ m/s. With one relaxation time, the current's spin polarisation is 49%, in favour of the majority spin."]}, "run_times": {"this_property": ["r²SCAN single point with band energies, 29 runs (12 atoms, 675 k-points, spin-polarised): from 27 s (bands at 244 k-points) to 93 s (bands at 324 k-points) on 16 vCPUs, summing to 20 min.", "BoltzTraP2, band interpolation and Boltzmann transport, 4 runs (12 atoms): from 25 s (15 bands, 98 irreducible k-points) to 49 s (17 bands, 1,701 irreducible k-points) on 4 vCPUs (Intel Xeon), summing to 2.1 min.", "BoltzTraP2, band interpolation and Boltzmann transport (12 atoms, 17 bands, 4,847 irreducible k-points): 1.7 min on 32 vCPUs (Intel Xeon).", "Together these used 6.5 vCPU-hours."]}}